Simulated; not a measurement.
{"material": "Nb(110) on In₂O₃(110) (bixbyite structure)", "family": "metal films on ceramics with which they would react", "design": {"metal": "Nb(110)", "substrate": "In2O3(110)"}, "interface": "Nb(110) on In₂O₃(110) (bixbyite structure)", "metal_structure": "bcc", "model": "A clean film on a clean face, at 0 K. It is strained to a common cell with at least six of its atoms to a layer, and never to a smaller one or a multiple of that, even where the two lattices match, so it usually meets the face at many different sites. The work of adhesion is the work to part them, or twice the metal's surface energy if that is less. The contact angle follows from it by the Young–Dupré equation.", "method": "r²SCAN+rVV10 with PAW at 450 eV, in the DFT code. The learned potential PET-MAD searched for the face's reconstruction and the film's placing, and DFT relaxed the lowest that it found, with the ceramic's lower half held and the film's outer layers rigid. There is no dipole correction. Each material's crystal and surface energy, and an insulator's band edges, were calculated once beforehand, and aren't among this design's timed runs.", "check_against_measurements": {"summary": "This method failed its check. On 45 pairs that would react, changes in the work of adhesion were 1.3 J/m² from those of liquid drops, mostly read at second hand, where 0.45 was allowed and predicting none gives 0.94. Under half of the large changes had the right sign. The drops' works were divided by 0.78, for temperature. A real drop lies on the products of its reaction, while this film lies on the unreacted crystal. The angle was not scored, and the height and any barrier are unchecked.", "properties": {}}, "warnings": ["A barrier below about 1 eV may be no barrier at all, since r²SCAN's Fermi level stops near its own conduction edge, which lies up to 0.8 eV below HSE06's."], "caution": "Some of these results are doubtful; see the notes after them.", "work_of_adhesion_J_per_m2": 3.05, "work_to_part_J_per_m2": 3.05, "work_to_part_before_sides_relax_J_per_m2": 5.97, "work_to_part_by_PET_MAD_J_per_m2": 2.78, "given_back_as_sides_relax_J_per_m2": {"film": 0.73, "ceramic": 2.19}, "contact_angle_degrees": 77, "metal_surface_energy_J_per_m2": 2.48, "ceramic_surface_energy_mean_of_both_faces_J_per_m2": 1.53, "first_layer_above_highest_ceramic_atom_angstrom": 1.3, "first_layer_to_nearest_ceramic_atom": {"Nb–O": {"least_angstrom": 2.01, "mean_angstrom": 2.41, "film_atoms": 9, "film_atoms_near_the_least": 7, "near_means_within_angstrom": 0.35}, "Nb–In": {"least_angstrom": 2.7, "mean_angstrom": 3.01, "film_atoms": 9, "film_atoms_near_the_least": 6, "near_means_within_angstrom": 0.35}}, "in_the_top_angstrom_of_a_cell_of_the_bare_face": "6 O and 4 In", "area_angstrom2": 72.5, "film_principal_strains": [0.0245, 0.0245], "angle_as_laid_between_film_shortest_in_plane_bond_and_face_shortest_repeat_degrees": 0.0, "k_mesh": [3, 3, 1], "electron_barrier_with_HSE06_edges_eV": -0.56, "ceramic_HSE06_gap_on_its_mesh_eV": 2.65, "barrier_range_over_the_middle_atoms_eV": 0.67, "barrier_definition": "The bulk's HSE06 conduction edge, lined up on the electrostatic potential at the slab's middle atoms, less the slab's r²SCAN+rVV10 Fermi level. The range is the span of those atoms' line-ups. That span is between single sites of a thin, relaxed slab, and isn't the mean's error. In 173 test designs the innermost atoms alone moved the mean by at most about 0.25 eV.", "bulk_HSE06_and_r2SCAN_edges_seconds_on_16_CPUs": 905, "structure_relaxed_by_PET_MAD": {"cell_angstrom": [[-2.924, 8.27, 0.0], [-8.772, 0.0, 0.0], [0.0, 0.0, 33.099]], "elements": ["O", "O", "In", "O", "In", "In", "O", "In", "O", "O", "In", "O", "O", "O", "In", "In", "O", "O", "O", "In", "O", "O", "In", "O", "In", "In", "O", "In", "O", "O", "In", "O", "O", "O", "In", "In", "O", "O", "O", "In", "O", "O", "In", "O", "In", "In", "O", "In", "O", "O", "In", "O", "O", "O", "In", "In", "O", "O", "O", "In", "O", "O", "In", "O", "In", "In", "O", "In", "O", "O", "In", "O", "O", "O", "In", "In", "O", "O", "O", "In", "Nb", "Nb", "Nb", "Nb", "Nb", "Nb", "Nb", "Nb", "Nb", "Nb", "Nb", "Nb", "Nb", "Nb", "Nb", "Nb", "Nb", "Nb", "Nb", "Nb", "Nb", "Nb", "Nb", "Nb", "Nb", "Nb", "Nb", "Nb", "Nb", "Nb", "Nb", "Nb", "Nb", "Nb", "Nb", "Nb"], "positions_angstrom": [[-2.297, 0.1, 5.5], [-5.029, 2.054, 5.558], [-7.102, 1.827, 5.794], [-2.67, 5.756, 5.714], [-7.319, 8.248, 5.914], [-10.227, 4.133, 5.922], [-9.108, 2.392, 5.707], [-4.64, 6.4, 6.093], [-6.766, 6.178, 6.046], [-9.488, 8.102, 6.023], [-1.639, 1.166, 7.237], [-9.19, 5.175, 7.426], [-6.83, 2.932, 7.524], [-2.48, 3.176, 7.482], [-4.596, 2.817, 7.577], [-10.438, 6.943, 7.495], [-4.889, 4.915, 7.729], [-3.763, 0.78, 7.808], [-3.724, 7.526, 7.733], [-7.096, 5.075, 7.827], [-9.633, 8.266, 9.02], [-0.692, 1.842, 9.082], [-10.03, 3.982, 9.168], [-6.516, 6.555, 9.336], [-7.315, 2.078, 9.428], [-4.37, 6.202, 9.388], [-2.23, 5.849, 9.417], [-4.593, 0.147, 9.639], [-5.168, 2.296, 9.661], [-7.938, 4.162, 9.713], [-10.425, 7.364, 10.9], [-4.986, 4.893, 11.02], [-2.061, 3.374, 11.035], [-3.862, 7.481, 11.066], [-1.264, 1.314, 11.177], [-7.112, 5.449, 11.177], [-3.351, 0.905, 11.279], [-7.818, 1.244, 11.336], [-8.344, 7.261, 11.34], [-4.188, 2.961, 11.419], [-8.056, 4.242, 12.685], [-10.735, 6.237, 12.706], [-4.183, 6.061, 12.708], [-5.423, 1.922, 12.958], [-1.445, 4.137, 12.944], [-4.376, 0.002, 12.947], [-6.262, 6.361, 13.082], [-7.508, 2.198, 13.215], [-0.94, 2.032, 13.246], [-3.597, 4.03, 13.37], [-7.485, 5.303, 14.533], [-3.355, 0.998, 14.615], [-3.853, 6.942, 14.659], [-8.312, 7.325, 14.684], [-10.413, 6.983, 14.703], [-4.584, 2.832, 14.775], [-7.84, 0.814, 14.944], [-9.618, 4.9, 14.903], [-6.715, 3.412, 15.018], [-1.276, 0.833, 14.946], [-3.75, 4.062, 16.537], [-6.525, 5.949, 16.489], [-7.132, 8.081, 16.302], [-9.589, 2.384, 16.5], [-4.329, 6.172, 16.663], [-7.367, 2.152, 16.635], [-5.268, 1.632, 16.454], [-1.612, 4.319, 16.747], [-10.921, 6.453, 16.797], [-2.09, -0.09, 16.802], [-4.355, 2.588, 18.124], [-8.036, 1.018, 18.357], [-8.053, 7.927, 18.336], [-6.42, 3.299, 18.381], [-7.027, 5.475, 18.494], [-1.489, 1.292, 18.244], [-9.006, 4.632, 18.313], [-4.225, 6.339, 19.027], [-2.431, 3.94, 19.383], [-10.205, 7.202, 18.576], [-9.833, 14.289, 21.2], [-9.027, 11.44, 20.411], [-6.633, 13.291, 20.509], [-7.951, 8.463, 20.278], [-5.782, 10.433, 20.557], [-12.31, 12.481, 20.3], [-4.7, 7.669, 20.562], [-11.201, 9.58, 20.427], [-13.157, 15.1, 21.259], [-11.516, 14.616, 23.147], [-10.602, 11.82, 22.892], [-8.224, 13.635, 23.011], [-9.582, 9.192, 22.906], [-7.341, 10.932, 22.886], [-5.082, 12.729, 22.964], [-6.336, 8.304, 22.949], [-4.077, 10.077, 22.889], [-3.223, 7.351, 23.011], [-9.931, 14.175, 25.269], [-8.956, 11.418, 25.269], [-6.682, 13.256, 25.269], [-7.982, 8.662, 25.269], [-5.708, 10.499, 25.269], [-12.205, 12.337, 25.269], [-4.733, 7.743, 25.269], [-11.23, 9.581, 25.269], [-13.18, 15.094, 25.269], [-11.555, 14.634, 27.599], [-10.581, 11.878, 27.599], [-8.307, 13.716, 27.599], [-9.606, 9.121, 27.599], [-7.332, 10.959, 27.599], [-5.058, 12.797, 27.599], [-6.357, 8.202, 27.599], [-4.083, 10.04, 27.599], [-3.109, 7.283, 27.599]]}, "structure_relaxed_by_DFT": {"cell_angstrom": [[-2.924, 8.27, 0.0], [-8.772, 0.0, 0.0], [0.0, 0.0, 33.099]], "elements": ["O", "O", "In", "O", "In", "In", "O", "In", "O", "O", "In", "O", "O", "O", "In", "In", "O", "O", "O", "In", "O", "O", "In", "O", "In", "In", "O", "In", "O", "O", "In", "O", "O", "O", "In", "In", "O", "O", "O", "In", "O", "O", "In", "O", "In", "In", "O", "In", "O", "O", "In", "O", "O", "O", "In", "In", "O", "O", "O", "In", "O", "O", "In", "O", "In", "In", "O", "In", "O", "O", "In", "O", "O", "O", "In", "In", "O", "O", "O", "In", "Nb", "Nb", "Nb", "Nb", "Nb", "Nb", "Nb", "Nb", "Nb", "Nb", "Nb", "Nb", "Nb", "Nb", "Nb", "Nb", "Nb", "Nb", "Nb", "Nb", "Nb", "Nb", "Nb", "Nb", "Nb", "Nb", "Nb", "Nb", "Nb", "Nb", "Nb", "Nb", "Nb", "Nb", "Nb", "Nb"], "positions_angstrom": [[-2.297, 0.1, 5.5], [-5.029, 2.054, 5.558], [-7.102, 1.827, 5.794], [-2.67, 5.756, 5.714], [-7.319, 8.248, 5.914], [-10.227, 4.133, 5.922], [-9.108, 2.392, 5.707], [-4.64, 6.4, 6.093], [-6.766, 6.178, 6.046], [-9.488, 8.102, 6.023], [-1.639, 1.166, 7.237], [-9.19, 5.175, 7.426], [-6.83, 2.932, 7.524], [-2.48, 3.176, 7.482], [-4.596, 2.817, 7.577], [-10.438, 6.943, 7.495], [-4.889, 4.915, 7.729], [-3.763, 0.78, 7.808], [-3.724, 7.526, 7.733], [-7.096, 5.075, 7.827], [-9.633, 8.266, 9.02], [-0.692, 1.842, 9.082], [-10.03, 3.982, 9.168], [-6.516, 6.555, 9.336], [-7.315, 2.078, 9.428], [-4.37, 6.202, 9.388], [-2.23, 5.849, 9.417], [-4.593, 0.147, 9.639], [-5.168, 2.296, 9.661], [-7.938, 4.162, 9.713], [-10.425, 7.364, 10.9], [-4.986, 4.893, 11.02], [-2.061, 3.374, 11.035], [-3.862, 7.481, 11.066], [-1.264, 1.314, 11.177], [-7.112, 5.449, 11.177], [-3.351, 0.905, 11.279], [-7.818, 1.244, 11.336], [-8.344, 7.261, 11.34], [-4.188, 2.961, 11.419], [-8.064, 4.243, 12.665], [-10.736, 6.233, 12.686], [-4.183, 6.06, 12.719], [-5.429, 1.931, 12.932], [-1.448, 4.131, 12.962], [-4.381, 0.006, 12.954], [-6.266, 6.358, 13.053], [-7.511, 2.2, 13.226], [-0.944, 2.023, 13.223], [-3.602, 4.023, 13.349], [-7.495, 5.308, 14.525], [-3.354, 1.0, 14.584], [-3.857, 6.934, 14.646], [-8.32, 7.322, 14.66], [-10.42, 6.976, 14.703], [-4.593, 2.838, 14.766], [-7.84, 0.806, 14.919], [-9.631, 4.898, 14.901], [-6.732, 3.412, 14.987], [-1.277, 0.827, 14.933], [-3.775, 4.068, 16.508], [-6.532, 5.941, 16.449], [-7.125, 8.078, 16.282], [-9.617, 2.381, 16.442], [-4.331, 6.178, 16.687], [-7.384, 2.166, 16.621], [-5.279, 1.633, 16.402], [-1.635, 4.322, 16.768], [-10.915, 6.467, 16.786], [-2.086, -0.09, 16.78], [-4.341, 2.562, 18.066], [-8.085, 1.053, 18.321], [-8.04, 7.974, 18.268], [-6.388, 3.246, 18.348], [-7.062, 5.409, 18.433], [-1.496, 1.314, 18.202], [-8.972, 4.507, 18.275], [-4.171, 6.361, 19.014], [-2.456, 4.013, 19.269], [-10.192, 7.296, 18.524], [-9.816, 14.219, 21.114], [-9.03, 11.433, 20.369], [-6.652, 13.254, 20.502], [-7.877, 8.456, 20.211], [-5.784, 10.443, 20.502], [-12.373, 12.45, 20.275], [-4.691, 7.676, 20.539], [-11.187, 9.584, 20.443], [-13.062, 15.147, 21.188], [-11.492, 14.614, 23.057], [-10.652, 11.823, 22.803], [-8.218, 13.646, 22.951], [-9.557, 9.17, 22.842], [-7.348, 10.936, 22.821], [-5.09, 12.728, 22.874], [-6.306, 8.302, 22.871], [-4.074, 10.067, 22.814], [-3.195, 7.339, 22.929], [-9.931, 14.17, 25.14], [-8.956, 11.413, 25.14], [-6.682, 13.251, 25.14], [-7.982, 8.656, 25.14], [-5.708, 10.494, 25.14], [-12.205, 12.332, 25.14], [-4.733, 7.738, 25.14], [-11.231, 9.575, 25.14], [-13.18, 15.089, 25.14], [-11.556, 14.629, 27.47], [-10.581, 11.872, 27.47], [-8.307, 13.71, 27.47], [-9.606, 9.116, 27.47], [-7.332, 10.954, 27.47], [-5.058, 12.791, 27.47], [-6.358, 8.197, 27.47], [-4.083, 10.035, 27.47], [-3.109, 7.278, 27.47]]}, "notes_on_the_results": {"known_limit": "The size of a negative barrier is unsure. Such a value says only that this method finds no barrier, with r²SCAN+rVV10's Fermi level above even HSE06's bulk conduction edge. Electrons can then enter the ceramic and bend its bands over 1 to 3 nm, so the value depends on the depth at which it's read, which here is the middle of a thin slab. On TiO₂ and titanates, and less so on NaTaO₃ and WO₃, a negative value may come more from the line-up than from bending, as it depends on which atoms place the edge. Which atoms place the edge correctly wasn't established.", "warnings": ["The ceramic's top, from which the height is taken, is at its highest O, and 0.76 Å above the bare face's. Of the atoms in its outer 1 Å, 3 of 6 O have risen by 0.16 to 0.76 Å, 2 of 4 In have risen by 0.24 to 0.25 Å and 1 of 6 O has sunk by 0.12 Å. The rest have kept their heights within 0.1 Å.", "By PET-MAD's energies of known phases, these two would react, by 0.50 eV an atom. This is their contact before any new phase has grown."]}, "run_times": ["search of a film's placings with PET-MAD (116 atoms): 129 s on 16 vCPUs (Intel Xeon).", "r²SCAN+rVV10 relaxation of a slab, 5 runs (36 to 116 atoms): 38 to 1,027 s each on 16 vCPUs (AMD EPYC, Intel Xeon).", "r²SCAN+rVV10 levels of a slab (116 atoms): 93 s on 16 vCPUs (Intel Xeon)."]}